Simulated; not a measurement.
{"series": "Capture at the levels of Zr_In–v_In in bixbyite In₂O₃", "what_changes": "the charge", "about": "These values are gathered from the members' own records, and the series may have further members that aren't given here. A pair of members is compared in the methods that have both. The methods disagree on it if two put it in opposite orders, each by more than any stated margin, and it's otherwise too close to tell if one is within that margin. Signs are counted likewise. A percentage is null where the mean size is within the margin. Agreement between methods doesn't show that they're right.", "quantities": [{"quantity": "the level above the valence band, in eV", "methods_and_checks": ["DFT, in supercells of 120 to 224 sites, with the screened hybrid HSE06, r²SCAN with 1/ε∞ of exact exchange (DD-r²SCAN), the middle-range hybrid HISS and plain r²SCAN. Each has its own band edges and its own curves, along the line between the two charges' minima. A small v is a vacancy. HSE06's levels passed their lab check, missing 55 measured ones, mostly in Si, Ge and GaN, by 0.13 eV on average (10% of the gap), while HISS's and r²SCAN's failed it. HSE06's differences within a host missed by 0.14 eV, nearly their own mean size, its only three in oxides were about 0.4 eV too shallow, and no gate oxide or silicon nitride was checked."], "members": [{"member": "(+2/+1)", "note": "It lies on site 2 of In's 2 kinds (6 O at a mean 2.19 Å in the crystal) and site 2 of In's 2 kinds (6 O at a mean 2.19 Å in the crystal). Its own record has further notes. The search for starts, in HSE06 or r²SCAN, met a state well under its own lowest Zr_In–v_In(+2), at this charge or another, in which the host had rearranged further or another defect had formed. That state wasn't taken as a start.", "HSE06": 0.53, "DD-r²SCAN": 1.11, "HISS": 1.08}, {"member": "(+1/0)", "note": "It lies on site 2 of In's 2 kinds (6 O at a mean 2.19 Å in the crystal) and site 2 of In's 2 kinds (6 O at a mean 2.19 Å in the crystal). 0 is never the stable charge. Its own record has further notes.", "HSE06": 1.88, "DD-r²SCAN": 2.34, "HISS": 2.38, "r²SCAN": 1.05}, {"member": "(-1/-2)", "note": "It lies on site 1 of In's 2 kinds (6 O at a mean 2.18 Å in the crystal) and site 2 of In's 2 kinds (6 O at a mean 2.19 Å in the crystal). -1 is never the stable charge. Its own record has further notes.", "HSE06": 1.48, "DD-r²SCAN": 2.05, "HISS": 2.01, "r²SCAN": 0.83}], "agreement": {"margin": 0.03, "all methods": {"on_each_member's_sign": {"agree": 3, "disagree": 0}, "on_each_pair's_order": {"agree": 3, "disagree": 0}}, "DD-r²SCAN against HSE06": {"on_each_member's_sign": {"agree": 3, "disagree": 0}, "on_each_pair's_order": {"agree": 3, "disagree": 0}, "mean_difference": 0.537, "mean_absolute_difference_as_percent_of_the_mean_size": 41.4, "mean_absolute_difference_in_changes_between_members_as_percent_of_their_mean_size": 8.9}, "HISS against HSE06": {"on_each_member's_sign": {"agree": 3, "disagree": 0}, "on_each_pair's_order": {"agree": 3, "disagree": 0}, "mean_difference": 0.527, "mean_absolute_difference_as_percent_of_the_mean_size": 40.6, "mean_absolute_difference_in_changes_between_members_as_percent_of_their_mean_size": 3.7}, "r²SCAN against HSE06": {"on_each_member's_sign": {"disagree": 0}, "on_each_pair's_order": {"disagree": 0}, "mean_difference": -0.74, "mean_absolute_difference_as_percent_of_the_mean_size": 44.0, "mean_absolute_difference_in_changes_between_members_as_percent_of_their_mean_size": 45.0}}}, {"quantity": "the mean of the two charges' relaxation energies, in eV", "methods_and_checks": ["DFT, in supercells of 120 to 224 sites, with the screened hybrid HSE06, r²SCAN with 1/ε∞ of exact exchange (DD-r²SCAN), the middle-range hybrid HISS and plain r²SCAN. Each has its own band edges and its own curves, along the line between the two charges' minima. A small v is a vacancy. These missed their lab check: 20 in HSE06, mostly in GaN, were too large by 0.17 eV on average (53% of their mean), as an offset and not a factor, though changes within a host were good to 28%."], "members": [{"member": "(+2/+1)", "note": "It lies on site 2 of In's 2 kinds (6 O at a mean 2.19 Å in the crystal) and site 2 of In's 2 kinds (6 O at a mean 2.19 Å in the crystal). Its own record has further notes.", "HSE06": 0.98, "DD-r²SCAN": 1.13, "HISS": 1.23}, {"member": "(+1/0)", "note": "It lies on site 2 of In's 2 kinds (6 O at a mean 2.19 Å in the crystal) and site 2 of In's 2 kinds (6 O at a mean 2.19 Å in the crystal). 0 is never the stable charge. Its own record has further notes.", "HSE06": 1.44, "DD-r²SCAN": 1.52, "HISS": 1.61, "r²SCAN": 1.11}, {"member": "(-1/-2)", "note": "It lies on site 1 of In's 2 kinds (6 O at a mean 2.18 Å in the crystal) and site 2 of In's 2 kinds (6 O at a mean 2.19 Å in the crystal). -1 is never the stable charge. Its own record has further notes.", "HSE06": 1.04, "DD-r²SCAN": 1.18, "HISS": 1.29, "r²SCAN": 0.63}], "agreement": {"margin": 0.03, "all methods": {"on_each_member's_sign": {"agree": 3, "disagree": 0}, "on_each_pair's_order": {"agree": 3, "disagree": 0}}, "DD-r²SCAN against HSE06": {"on_each_member's_sign": {"agree": 3, "disagree": 0}, "on_each_pair's_order": {"agree": 3, "disagree": 0}, "mean_difference": 0.123, "mean_absolute_difference_as_percent_of_the_mean_size": 10.7, "mean_absolute_difference_in_changes_between_members_as_percent_of_their_mean_size": 15.2}, "HISS against HSE06": {"on_each_member's_sign": {"agree": 3, "disagree": 0}, "on_each_pair's_order": {"agree": 3, "disagree": 0}, "mean_difference": 0.223, "mean_absolute_difference_as_percent_of_the_mean_size": 19.4, "mean_absolute_difference_in_changes_between_members_as_percent_of_their_mean_size": 17.4}, "r²SCAN against HSE06": {"on_each_member's_sign": {"disagree": 0}, "on_each_pair's_order": {"disagree": 0}, "mean_difference": -0.37, "mean_absolute_difference_as_percent_of_the_mean_size": 29.8, "mean_absolute_difference_in_changes_between_members_as_percent_of_their_mean_size": 20.0}}}, {"quantity": "the classical barrier to capturing an electron, in eV, where the level is in the gap and the curves give one under 2.5", "methods_and_checks": ["DFT, in supercells of 120 to 224 sites, with the screened hybrid HSE06, r²SCAN with 1/ε∞ of exact exchange (DD-r²SCAN), the middle-range hybrid HISS and plain r²SCAN. Each has its own band edges and its own curves, along the line between the two charges' minima. A small v is a vacancy. These missed their lab check: half of 16 in HSE06 were 0.12 to 2.3 eV where the measured activation energy is under 0.09, so a high one doesn't show that the real capture is slow."], "members": [{"member": "(+2/+1)", "note": "It lies on site 2 of In's 2 kinds (6 O at a mean 2.19 Å in the crystal) and site 2 of In's 2 kinds (6 O at a mean 2.19 Å in the crystal). Its own record has further notes. HSE06's rests on an extended curve."}, {"member": "(+1/0)", "note": "It lies on site 2 of In's 2 kinds (6 O at a mean 2.19 Å in the crystal) and site 2 of In's 2 kinds (6 O at a mean 2.19 Å in the crystal). 0 is never the stable charge. Its own record has further notes.", "DD-r²SCAN": 0.02, "HISS": 0.03, "r²SCAN": 0.09}, {"member": "(-1/-2)", "note": "It lies on site 1 of In's 2 kinds (6 O at a mean 2.18 Å in the crystal) and site 2 of In's 2 kinds (6 O at a mean 2.19 Å in the crystal). -1 is never the stable charge. Its own record has further notes.", "HSE06": 0.0, "DD-r²SCAN": 0.01, "HISS": 0.01, "r²SCAN": 0.0}]}, {"quantity": "the classical barrier to capturing a hole, in eV, where the level is in the gap and the curves give one under 2.5", "methods_and_checks": ["DFT, in supercells of 120 to 224 sites, with the screened hybrid HSE06, r²SCAN with 1/ε∞ of exact exchange (DD-r²SCAN), the middle-range hybrid HISS and plain r²SCAN. Each has its own band edges and its own curves, along the line between the two charges' minima. A small v is a vacancy. These missed their lab check: half of 16 in HSE06 were 0.12 to 2.3 eV where the measured activation energy is under 0.09, so a high one doesn't show that the real capture is slow."], "members": [{"member": "(+2/+1)", "note": "It lies on site 2 of In's 2 kinds (6 O at a mean 2.19 Å in the crystal) and site 2 of In's 2 kinds (6 O at a mean 2.19 Å in the crystal). Its own record has further notes. HSE06's rests on an extended curve.", "HSE06": 0.05, "DD-r²SCAN": 0.0, "HISS": 0.0}, {"member": "(+1/0)", "note": "It lies on site 2 of In's 2 kinds (6 O at a mean 2.19 Å in the crystal) and site 2 of In's 2 kinds (6 O at a mean 2.19 Å in the crystal). 0 is never the stable charge. Its own record has further notes. HSE06's, DD-r²SCAN's and r²SCAN's rest on an extended curve.", "HSE06": 0.05, "r²SCAN": 0.0}, {"member": "(-1/-2)", "note": "It lies on site 1 of In's 2 kinds (6 O at a mean 2.18 Å in the crystal) and site 2 of In's 2 kinds (6 O at a mean 2.19 Å in the crystal). -1 is never the stable charge. Its own record has further notes. HSE06's, DD-r²SCAN's, HISS's and r²SCAN's rest on an extended curve.", "HSE06": 0.07}]}]}